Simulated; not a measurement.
{"formula": "TiSe", "space_group": "Pnma", "property": "orbital make-up of the electronic states", "method": {"name": "r²SCAN, with Löwdin's projections of the states", "program": "our DFT code", "known_error": "In our tests on 61 crystals, our DFT code and VASP agreed within 0.05 eV on a centre and 1 point on a share nine times in ten, but another choice of orbitals often changes a share by 10 to 60% of itself, and typically moves a centre by 0.1 eV, or by 0.3 for an early metal's d and 0.7 for a metal's p."}, "notes": ["Our DFT code projects the states on free atoms' orbitals, made orthogonal by Löwdin's method, and our own script averages over energy, so counts and shares are approximate.", "A shell's centre is the mean energy of the middle 80% of its filled states, over all its element's atoms, and its marks are the means around their 10% and 90% points. Its count includes its share of the bonds, so a formally empty shell has one too.", "Energies are from the Fermi level, and states are counted down to −17 eV. A shell may have gaps between its marks, so its centre is a mean and needn't be a level. Weight in a distant band can pull a mark far out, and the centre too.", "Densities of states are of both spins, and are converged to about 5%, except beside narrow peaks and in dips. Those at the Fermi level are averaged over about 0.1 eV, so beside a steep edge they take in its tail.", "The rest of the states lies in shells that aren't named, such as most elements' outer s, or in no orbital, as between the atoms. Most metals' empty p shells aren't projected on, so their neighbours' counts and shares take in part of that weight.", "These states are calculated without spin–orbit coupling, which would split Se 4p.", "The remaining notes are on the crystal's structure and ground state.", "A real form can lie above another if it is made at high pressure or temperature. DFT can also misrank two forms, as r²SCAN puts rutile above anatase, and hcp Co above bcc."], "caution": "The crystal's structure or ground state is in some doubt; see the notes after the results.", "structure": {"cell": {"a": 6.44, "b": 3.496, "c": 6.241}, "sites": [["Ti", "4c", 0.0058, 0.25, 0.192], ["Se", "4c", 0.2164, 0.25, 0.5834]], "relaxed_in": "r²SCAN", "starting_structure": "a measured one from the Crystallography Open Database"}, "values": {"filled_shells": {"Ti 3d": {"electrons_per_atom": 3.0, "centre_eV": -2.06, "lower_mark_eV": -6.5, "upper_mark_eV": -0.3}, "Se 4p": {"electrons_per_atom": 4.6, "centre_eV": -4.77, "lower_mark_eV": -6.6, "upper_mark_eV": -3.2}}, "states_at_the_fermi_level_per_eV_per_atom": 0.26, "mean_states_per_eV_per_atom_in_ranges_from_the_fermi_level": {"−1.5 to 0 eV": 0.67, "−0.3 to 0 eV": 0.61, "0 to 0.3 eV": 0.27, "0 to 1.5 eV": 0.84}, "shares_at_the_fermi_level_percent": {"Ti 3d": 87, "Se 4p": 8, "the rest": 5}, "states_at_the_fermi_level_per_eV_per_atom_of_its_element": {"Ti 3d": 0.45, "Se 4p": 0.043}}, "ground_state": {"method": "r²SCAN", "program": "our DFT code", "energy_above_hull_meV_per_atom": 13, "magnetic_order": "antiferromagnetic"}, "notes_on_the_results": {"notes": ["Within 1.5 eV of the Fermi level the density of states, per eV and atom and averaged over about 0.1 eV, is highest (1.27) at the upper end of that range. Within 1.5 eV of the Fermi level it is lowest (0.029) at the lower end of that range.", "The remaining notes are on the crystal's structure and ground state.", "The crystal lies 13 meV per atom above another structure of this formula, one built by analogy with a form of TiS, in space group P-6m2.", "DFT often gives a metal weak moments that the real one lacks, so this one's may not be real."]}, "run_times": {"this_property": ["Our DFT code, r²SCAN single point with density of states (8 atoms, 360 k-points, 2,090-point k-mesh for the density of states, spin-polarised): 92 s on 16 vCPUs (Intel Xeon)."]}}